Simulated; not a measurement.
{"formula": "KScH2As2O8", "space_group": "C2/c", "property": "phonon spectrum", "method": {"name": "harmonic phonons by finite displacements in r²SCAN", "program": "The DFT code for the forces and phonopy 4.13 for the interpolation, with our own scripts for the force constants and sums", "known_error": "In our tests of r²SCAN on insulators without moments, the highest optical frequency at Γ, without any longitudinal shift, was typically 1.3% from the measured one (91 crystals) and the entropy at 298 K 1.2% (62), with nine in ten within about 6 and 4%, but one soft polar mode was 30% too low."}, "notes": ["The force constants are from frozen waves at 6 distinct wavevectors, on a superlattice that is at least 13 Å across.", "The LO–TO splitting is from Born charges and ε∞ found by perturbation theory with r²SCAN.", "The optical frequencies at Γ are without the shift of the longitudinal modes.", "The sums over the modes are given whether or not the crystal survives to each temperature, and leave out anharmonicity and thermal expansion.", "An instability between the calculated wavevectors could be missed, as could a weak one to a uniform strain.", "The Debye temperature is that of a Debye spectrum with the same mean frequency, and can lie far from the usual one, which rests on the sound waves.", "The dispersion's lines are in the reciprocal axes of the conventional cell, and run from Γ up to the wave that doubles the primitive cell. A point with * is interpolated, which is least sure for the lowest branches, and can make a real mode imaginary. At ζ = 0 the longitudinal modes have their shift for that direction.", "Wavevectors q are in the reciprocal axes of the conventional cell. After ≡ comes the shortest equivalent one.", "The remaining notes are on the crystal's structure and ground state.", "The gap in r²SCAN is typically 20 to 30% too narrow, by our tests."], "structure": {"cell": {"a": 8.42, "b": 10.579, "c": 9.198, "beta": 109.72}, "sites": [["K", "4c", 0.25, 0.25, 0], ["Sc", "4e", 0, 0.1406, 0.25], ["H", "8f", 0.1837, 0.4857, 0.5444], ["As", "8f", 0.2235, 0.0968, 0.6393], ["O", "8f", 0.0523, 0.1363, 0.4899], ["O", "8f", 0.1389, 0.4867, 0.4297], ["O", "8f", 0.1824, 0.0031, 0.7696], ["O", "8f", 0.1832, 0.2742, 0.2656]], "relaxed_in": "r²SCAN", "starting_structure": "a measured one from the Crystallography Open Database"}, "values": {"has_imaginary_modes": false, "highest_frequency_cm-1": 3240, "optical_frequencies_at_gamma_cm-1": [44, 65, 76, 80, 86, 88, 90, 96, 108, 113, 121, 123, 128, 130, 133, 145, 149, 153, 178, 180, 181, 182, 192, 198, 225, 226, 253, 258, 264, 264, 265, 293, 293, 303, 304, 310, 327, 328, 332, 347, 355, 369, 373, 408, 411, 417, 420, 425, 429, 440, 442, 446, 482, 700, 708, 709, 723, 730, 737, 737, 748, 826, 831, 834, 837, 841, 848, 850, 882, 894, 902, 916, 946, 1240, 1242, 1251, 1253, 3182, 3185, 3212, 3230], "highest_longitudinal_frequency_at_gamma_cm-1": 3240, "frequencies_at_zone_boundary_cm-1": {"q = (1, 0, 0) ≡ (0, 1, 0)": [33, 42, 48, 62, 75, 81, 93, 105, 106, 113, 114, 115, 116, 117, 124, 128, 131, 139, 155, 162, 173, 175, 177, 186, 207, 212, 217, 235, 246, 261, 270, 275, 277, 281, 291, 296, 298, 305, 306, 310, 314, 329, 331, 359, 366, 380, 382, 385, 418, 424, 439, 441, 458, 465, 467, 475, 701, 706, 708, 718, 724, 745, 760, 764, 832, 838, 838, 843, 844, 855, 881, 886, 892, 898, 943, 965, 1241, 1247, 1251, 1256, 3182, 3185, 3213, 3221], "q = (1/2, 1/2, 0)": [36, 50, 56, 65, 67, 73, 76, 84, 92, 100, 102, 109, 113, 114, 125, 128, 134, 142, 154, 159, 161, 174, 180, 186, 195, 204, 220, 227, 230, 258, 261, 272, 279, 279, 288, 291, 293, 295, 305, 323, 332, 338, 346, 347, 370, 375, 397, 411, 419, 422, 429, 431, 446, 451, 469, 481, 700, 707, 714, 729, 734, 741, 743, 754, 829, 833, 841, 841, 848, 851, 876, 892, 895, 898, 945, 948, 1242, 1247, 1251, 1255, 3183, 3186, 3213, 3225], "q = (1/2, 1/2, 1/2)": [42, 44, 53, 64, 71, 78, 79, 84, 86, 97, 105, 107, 111, 114, 126, 136, 136, 149, 154, 161, 164, 168, 170, 183, 188, 190, 222, 226, 250, 255, 266, 268, 279, 282, 288, 290, 292, 297, 309, 314, 329, 331, 343, 359, 365, 375, 380, 410, 412, 419, 435, 443, 457, 459, 464, 483, 706, 709, 724, 726, 732, 735, 744, 755, 830, 833, 834, 842, 844, 850, 881, 885, 898, 898, 928, 960, 1242, 1246, 1252, 1256, 3202, 3203, 3207, 3208], "q = (0, 0, 1/2)": [46, 46, 51, 51, 67, 67, 82, 82, 90, 90, 96, 96, 114, 114, 121, 121, 130, 130, 145, 145, 160, 160, 181, 181, 187, 187, 224, 224, 235, 235, 262, 262, 278, 278, 294, 294, 301, 301, 324, 324, 337, 337, 338, 338, 375, 375, 409, 409, 413, 413, 436, 436, 449, 449, 482, 482, 709, 709, 724, 724, 728, 728, 743, 743, 828, 828, 836, 836, 848, 848, 888, 888, 907, 907, 939, 939, 1241, 1241, 1252, 1252, 3197, 3197, 3237, 3237], "q = (1, 0, 1/2) ≡ (0, 1, 1/2)": [51, 51, 59, 59, 80, 80, 94, 94, 95, 95, 101, 101, 125, 125, 126, 126, 150, 150, 158, 158, 175, 175, 183, 183, 198, 198, 240, 240, 250, 250, 260, 260, 286, 286, 287, 287, 297, 297, 309, 309, 333, 333, 353, 353, 367, 367, 381, 381, 407, 407, 451, 451, 462, 462, 472, 472, 706, 706, 720, 720, 735, 735, 759, 759, 836, 836, 840, 840, 849, 849, 879, 879, 894, 894, 955, 955, 1244, 1244, 1253, 1253, 3197, 3197, 3207, 3207]}, "dispersion_cm-1": {"(ζ, 0, 0)": {"ζ = 0": [0, 0, 0, 47, 65, 76, 80, 86, 90, 91, 96, 108, 113, 121, 125, 128, 130, 133, 145, 149, 156, 178, 181, 181, 182, 192, 198, 225, 233, 253, 260, 264, 264, 265, 293, 293, 303, 306, 310, 328, 332, 347, 355, 358, 369, 390, 408, 411, 417, 423, 425, 429, 442, 446, 467, 482, 700, 708, 709, 730, 736, 737, 737, 748, 826, 834, 837, 840, 849, 850, 882, 886, 902, 916, 919, 946, 1242, 1250, 1251, 1253, 3185, 3186, 3212, 3230], "ζ = 1/2*": [47, 47, 49, 67, 68, 74, 76, 92, 99, 105, 106, 108, 117, 117, 122, 125, 132, 142, 149, 159, 162, 173, 180, 186, 195, 198, 212, 228, 239, 246, 260, 268, 270, 283, 289, 293, 298, 304, 316, 325, 330, 338, 345, 350, 359, 372, 398, 404, 420, 427, 428, 435, 448, 459, 469, 473, 700, 709, 712, 728, 730, 741, 747, 755, 829, 834, 840, 842, 847, 852, 880, 885, 895, 899, 943, 948, 1243, 1245, 1252, 1255, 3183, 3187, 3213, 3226], "ζ = 1": [33, 42, 48, 62, 75, 81, 93, 105, 106, 113, 114, 115, 116, 117, 124, 128, 131, 139, 155, 162, 173, 175, 177, 186, 207, 212, 217, 235, 246, 261, 270, 275, 277, 281, 291, 296, 298, 305, 306, 310, 314, 329, 331, 359, 366, 380, 382, 385, 418, 424, 439, 441, 458, 465, 467, 475, 701, 706, 708, 718, 724, 745, 760, 764, 832, 838, 838, 843, 844, 855, 881, 886, 892, 898, 943, 965, 1241, 1247, 1251, 1256, 3182, 3185, 3213, 3221]}, "(0, ζ, 0)": {"ζ = 0": [0, 0, 0, 44, 65, 78, 80, 88, 90, 90, 96, 108, 115, 121, 123, 128, 131, 133, 148, 149, 153, 178, 180, 181, 183, 193, 198, 226, 235, 253, 258, 264, 264, 265, 293, 303, 304, 310, 327, 328, 332, 347, 347, 361, 373, 394, 408, 411, 417, 420, 428, 429, 440, 442, 446, 482, 700, 708, 709, 723, 730, 737, 748, 752, 831, 834, 837, 841, 849, 850, 873, 894, 902, 913, 916, 963, 1240, 1246, 1251, 1253, 3182, 3185, 3212, 3233], "ζ = 1/2*": [31, 43, 53, 65, 69, 80, 84, 90, 92, 104, 104, 110, 124, 125, 126, 131, 134, 137, 144, 158, 163, 169, 178, 182, 193, 195, 206, 235, 237, 256, 259, 268, 274, 275, 292, 293, 301, 304, 318, 329, 331, 341, 348, 357, 358, 378, 395, 400, 418, 424, 435, 436, 451, 454, 458, 479, 701, 708, 709, 719, 727, 742, 754, 758, 831, 837, 838, 840, 848, 852, 876, 894, 897, 900, 934, 964, 1241, 1247, 1251, 1254, 3182, 3185, 3213, 3227], "ζ = 1": [33, 42, 48, 62, 75, 81, 93, 105, 106, 113, 114, 115, 116, 117, 124, 128, 131, 139, 155, 162, 173, 175, 177, 186, 207, 212, 217, 235, 246, 261, 270, 275, 277, 281, 291, 296, 298, 305, 306, 310, 314, 329, 331, 359, 366, 380, 382, 385, 418, 424, 439, 441, 458, 465, 467, 475, 701, 706, 708, 718, 724, 745, 760, 764, 832, 838, 838, 843, 844, 855, 881, 886, 892, 898, 943, 965, 1241, 1247, 1251, 1256, 3182, 3185, 3213, 3221]}, "(0, 0, ζ)": {"ζ = 0": [0, 0, 0, 48, 65, 76, 80, 86, 88, 90, 96, 109, 113, 121, 123, 128, 130, 133, 145, 149, 153, 178, 181, 182, 188, 192, 198, 225, 227, 253, 259, 264, 265, 270, 293, 293, 303, 304, 310, 328, 332, 341, 347, 355, 369, 387, 408, 411, 417, 425, 429, 440, 442, 446, 476, 482, 700, 709, 721, 723, 730, 737, 737, 748, 826, 833, 834, 837, 849, 850, 882, 893, 902, 916, 929, 946, 1241, 1242, 1251, 1253, 3185, 3212, 3230, 3240], "ζ = 1/4*": [26, 26, 51, 58, 63, 65, 79, 85, 90, 91, 94, 105, 107, 116, 122, 126, 127, 136, 144, 152, 163, 165, 176, 181, 190, 190, 205, 227, 230, 249, 262, 264, 264, 278, 289, 295, 306, 306, 314, 322, 332, 340, 344, 350, 370, 383, 409, 411, 412, 422, 431, 439, 446, 448, 479, 482, 703, 710, 723, 723, 728, 733, 739, 746, 827, 831, 835, 837, 848, 849, 884, 892, 903, 912, 933, 944, 1241, 1241, 1251, 1252, 3188, 3206, 3234, 3239], "ζ = 1/2": [46, 46, 51, 51, 67, 67, 82, 82, 90, 90, 96, 96, 114, 114, 121, 121, 130, 130, 145, 145, 160, 160, 181, 181, 187, 187, 224, 224, 235, 235, 262, 262, 278, 278, 294, 294, 301, 301, 324, 324, 337, 337, 338, 338, 375, 375, 409, 409, 413, 413, 436, 436, 449, 449, 482, 482, 709, 709, 724, 724, 728, 728, 743, 743, 828, 828, 836, 836, 848, 848, 888, 888, 907, 907, 939, 939, 1241, 1241, 1252, 1252, 3197, 3197, 3237, 3237]}}, "density_of_states": {"bin_width_cm-1": 200, "percent_of_modes": [30, 26, 11, 10, 14, 0, 5, 0, 0, 0, 0, 0, 0, 0, 0, 2, 3]}, "mean_frequency_cm-1": 566, "mean_frequency_by_element_cm-1": {"K": 110, "Sc": 287, "H": 1639, "As": 326, "O": 449}, "debye_temperature_of_the_mean_frequency_K": 1085, "widest_gap_cm-1": 1926, "branch_groups": [{"branches": 56, "range_cm-1": [0, 490], "kinetic_energy_percent": {"O": 60, "As": 17, "K": 11, "Sc": 11}}, {"branches": 8, "range_cm-1": [700, 764], "kinetic_energy_percent": {"O": 45, "H": 45}}, {"branches": 6, "range_cm-1": [826, 855], "kinetic_energy_percent": {"O": 80, "As": 17}}, {"branches": 6, "range_cm-1": [873, 965], "kinetic_energy_percent": {"O": 89}}, {"branches": 4, "range_cm-1": [1240, 1256], "kinetic_energy_percent": {"H": 93}}, {"branches": 4, "range_cm-1": [3182, 3240], "kinetic_energy_percent": {"H": 94}}], "zero_point_energy_meV_per_atom": 105.2, "vibrational_free_energy_meV_per_atom": {"50 K": 105, "100 K": 103, "200 K": 93, "298 K": 76, "600 K": -6, "1000 K": -165}, "vibrational_entropy_J_per_K_mol_atoms": {"50 K": 2.0, "100 K": 5.8, "200 K": 13.1, "298 K": 19.1, "600 K": 32.4, "1000 K": 43.7}, "isochoric_heat_capacity_J_per_K_mol_atoms": {"50 K": 3.6, "100 K": 7.9, "200 K": 13.3, "298 K": 16.6, "600 K": 21.0, "1000 K": 22.9}, "isochoric_specific_heat_at_298_K_J_per_g_K": 0.638, "mean_on_site_force_constant_N_per_m": {"K": 35, "Sc": 261, "H": 230, "As": 814, "O": 306}, "rms_displacement_along_one_axis_at_298_K_Å": {"K": 0.173, "Sc": 0.085, "H": 0.177, "As": 0.092, "O": 0.129}, "rms_displacement_along_one_axis_at_0_K_Å": {"K": 0.07, "Sc": 0.042, "H": 0.134, "As": 0.039, "O": 0.066}, "rms_displacement_by_axis_at_298_K_Å": {"K": {"a": 0.177, "b": 0.179, "c": 0.13}, "Sc": {"a": 0.091, "b": 0.08, "c": 0.085}, "H": {"a": 0.193, "b": 0.191, "c": 0.134}, "As": {"a": 0.102, "b": 0.091, "c": 0.082}, "O": {"a": 0.136, "b": 0.139, "c": 0.114}}}, "ground_state": {"method": "r²SCAN", "program": "dft", "energy_above_hull_meV_per_atom": 0, "magnetic_order": "none"}, "notes_on_the_results": {"notes": ["The zone's boundary is listed only where a wave doubles the cell. The softest mode there has 40% of its kinetic energy on O, 35% on As and 22% on K."]}, "run_times": {"this_property": ["r²SCAN single point, 200 runs: from 11 s (28 atoms, 4×4×4 k-mesh) to 44 s (56 atoms, 32 k-points) on 16 vCPUs, summing to 88 min.", "r²SCAN DFPT permittivity and Born charges with their ground state (28 atoms, 30 k-points, further k-points of its own for the field's response): 23 s on 16 vCPUs (AMD EPYC).", "phonopy, phonon spectrum and thermal properties from given force constants (28 atoms): 22 s on 4 vCPUs (Intel Xeon).", "phonopy, phonon density of states from given force constants (28 atoms): 7 s on 4 vCPUs (Intel Xeon).", "phonopy, phonon dispersion from given force constants (28 atoms): 2 s on 4 vCPUs (Intel Xeon).", "Together these used 24 vCPU-hours."]}}